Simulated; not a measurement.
{"formula": "CdSe", "space_group": "P6_3mc", "property": "the electronic and static permittivities, Born charges and optical vibrations at Γ", "method": {"name": "the dielectric response, starting from the crystal as relaxed in r²SCAN", "program": "our DFT code", "run_in": "r²SCAN", "as_run": ["Our DFT code calculated the response to a field and the vibrations at Γ by perturbation theory in r²SCAN, for the relaxed crystal. The k-mesh may be coarse for the vibrations. It wasn't refined further, since a small error in their forces would change the static permittivity by under 4%."], "by_quantity": ["birefringence: r²SCAN, of the electrons alone, at long wavelengths; in size", "refractive index: r²SCAN, of the electrons alone, at long wavelengths"], "in_general": "Perturbation theory gives the electronic permittivity and, except in most magnets, the Born charges. Where it can't take the ground state's functional, another stands in. Harmonic vibrations give the ions' part. Against measurements, r²SCAN's electronic permittivity was typically 5% off (HSE06's 2%), at worst 31% high or 66% low, and the top frequency 3%. Across 120 crystals, r²SCAN's static permittivity was typically 4% off below 20, and 21% above. Our DFT code gives the electrons' response and force constants. A repeat uses VASP. Our own scripts take slopes where runs give only forces or Berry phases, impose symmetry and sum rules, find the modes, and apply Gonze and Lee's formulas.", "caveats": ["In our tests r²SCAN's ε∞ was 7% above measurement in GaAs, but 29% in Cu₂O, whose band edge has d states."]}, "notes": ["Our DFT code calculated the response to a field and the vibrations at Γ by perturbation theory in r²SCAN, for the relaxed crystal. The k-mesh may be coarse for the vibrations. It wasn't refined further, since a small error in their forces would change the static permittivity by under 4%."], "caution": "Some of these results are doubtful; see the notes after them.", "structure": {"cell": {"a": 4.342, "c": 7.076}, "sites": [["Cd", "2b", "1/3", "2/3", 0], ["Se", "2b", "1/3", "2/3", 0.376]], "relaxed_in": "r²SCAN", "starting_structure": "a measured one from the Crystallography Open Database"}, "values": {"electronic_permittivity": 6.39, "static_permittivity": 9.8, "refractive_index": 2.528, "birefringence": 0.016, "lowest_optical_vibration_at_Γ_in_cm⁻¹": 34, "highest_vibration_at_Γ_without_the_longitudinal_shift_in_cm⁻¹": 184, "highest_vibration_at_Γ_with_the_longitudinal_shift_in_cm⁻¹": 203}, "notes_on_the_results": {"notes": ["Electronic permittivity ε∞, with the ions held: 6.37 in the plane of a and b and 6.45 along c, with a mean of 6.39. Well below the gap and above the vibrations, the mean gives a refractive index of 2.528, and the birefringence is 0.016, with the higher index for a field along c. In r²SCAN, whose gaps are usually too narrow, the least direct gap is only 1.10 eV, so the index and the figures that follow from it may be too large. In our tests r²SCAN's ε∞ was 7% above measurement in GaAs, but 29% in Cu₂O, whose band edge has d states.", "Born charges in e, as means over directions: Cd +2.23, Se −2.23. For a shift and a field along c they are +2.29 and −2.29.", "Static permittivity, with the ions free and the cell held: 9.64 in the plane of a and b and 10.2 along c, with a mean of 9.83. Of the 3.43 that the ions add to the mean, 2.18 comes from the vibration at 165 cm⁻¹ (kinetic energy 59% Se and 41% Cd) and 1.25 from that at 160 cm⁻¹ (59% Se and 41% Cd). The polar vibrations' mean frequency, weighted by what each adds and taken over inverse squares, is 163 cm⁻¹.", "Optical vibrations at Γ, without the longitudinal shift, in cm⁻¹: 34 (×2), 122, 160*, 165* (×2), 168 (×2), 184. Those marked * are infrared-active. The lowest one's kinetic energy is 65% Cd and 35% Se, and the highest one's 86% Se and 14% Cd. With the field that a long polar wave brings, the highest frequency in any direction is 203 cm⁻¹, and that vibration's kinetic energy is 59% Se and 41% Cd."], "on_the_method": {"caveats": ["In r²SCAN, whose gaps are usually too narrow, the least direct gap is only 1.10 eV, so the index and the figures that follow from it may be too large."]}}, "run_times": {"this_calculation": ["Our DFT code, r²SCAN DFPT Γ-point phonons, permittivity and Born charges with their ground state (4 atoms, 245 k-points, 1,568-point k-mesh for the field's response in a reduced basis): 4.6 min on 4 vCPUs (Intel Xeon)."]}}